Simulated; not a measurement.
{"property": "XPS core-level shifts at a defect", "host": "wurtzite GaN", "formula": "GaN", "space_group": "P6_3mc", "defect": "P on a site of N next to a vacancy of N", "symbol": "P_N–v_N(-1)", "charge": -1, "series": ["Core-level shifts of P in wurtzite GaN", "Core-level shifts of the host's atoms around a guest on a site of N next to a vacancy of N in wurtzite GaN"], "method": "Every value is calculated by DFT, and not measured, in the plane-wave PAW program VASP 6.6.1. The cell has 156 sites, on a lattice from r²SCAN in our DFT code, with one mean-value k-point, a cutoff of 410 eV, a finer grid for the density than usual and the PAW files Ga_d_GW, N and P_GW. The start is the lowest state of this charge in an earlier search of many sites, shapes and spins, in r²SCAN and HSE06. Its relaxation is in the meta-GGA r²SCAN, as a closed shell. That state's bonds, charges and core levels are used to choose at most three atoms, within 5.5 Å of the defect. On that structure, r²SCAN, the screened hybrid HSE06 and the GGA PBEsol give each one's binding energy as the difference of two total energies (ΔSCF), without and with a whole core hole. Its electron leaves the cell, the valence electrons relax, and the atoms and the other core electrons are held. The hole has no spin, and there is no spin–orbit coupling. Such an energy holds a constant of the PAW file, so only its shift is given, from a reference in the same supercell. Our own code aligns each cell with the perfect one by its far atoms' core levels, and takes out the potential of a charged defect's images, as Kumagai and Oba's point charges (Phys. Rev. B 89, 195205) in the crystal's calculated static permittivity. Bader charges are from critic2, with the smooth valence density summed in the whole density's basins, so they can differ from all-electron ones. The warm-ups start from neutral atoms' density, which in a charged cell draws a harmless warning from VASP's mixer (BRMIX).", "definitions": "A positive shift is to a higher binding energy. It's that between two peaks of one sample, with one Fermi level, in the limit of few defects. A defect that moves the Fermi level also moves all the peaks together, which isn't counted. A charged defect's own potential is counted, with no screening by free carriers or by a nearby defect of the other sign. The initial-state part is from the Kohn–Sham core level in the ground state, and the screening part is the rest, which is negative where the electrons screen the hole better than at the reference. The final state is the one that an SCF with a closed shell reached, and there are no satellites, widths or intensities. Few atoms lie beside a dilute defect, so a shift doesn't show that its peak could be seen. A small v is a vacancy.", "lab_check": "This method missed its lab check, whose mark was a mean miss of 25%. On 36 shifts of a host's atom with one or two known bonds changed, r²SCAN's mean miss was 0.63 eV, or 56% of the measured shifts' mean size (59% in HSE06 and 52% in PBEsol). Of the 34 that were measured at 0.3 eV or more, it gave 33 the right sign and 1 almost no shift, but it gave the smaller shift of Si–H in silicon the wrong sign. All are lines of O, C, Si, Ge or As, so no metal's line was checked, and none was measured at a lone defect in a bulk crystal. They are of the same bond at a surface, at an interface or in a film, where its strain, screening and charge differ. Our shift was too large in 13 of the 14 where our defect was charged (mostly O–H), and too small in 15 of the 22 where it was neutral. On 6 shifts between two forms of a guest, mostly in heavily doped or implanted samples, r²SCAN's mean miss was 2.55 eV (89%), with every sign right. Most of that miss is from two shifts in SiO₂ between forms of opposite charge, which it made about 2.5 times too large.", "known_error": "In our tests in r²SCAN, a cell about twice as large moved 35 shifts at 16 charged defects by a mean 0.02 eV (1.5% of their mean size) and at most 0.08, and 12 shifts at 6 neutral ones by a mean 0.04 eV (6%) and at most 0.15, at a deep defect in silicon. A cutoff of 600 eV with harder PAW files for the light elements moved 20 shifts by a mean 0.01 eV (0.7%). Like atoms' core levels in the perfect cells differ by up to 0.04 eV, and mostly by under 0.01, so a shift of under 0.1 eV means little. Searching 61 defects again, with three times the random moves, found a lower state at 7 of their 183 stable charges (4%).", "notes": ["In our tests on a few gas molecules, the frozen core of this PAW file for P made P 2p shifts about 8% larger than all-electron ΔSCF's in PySCF."], "lines": [{"line": "P 2p", "atom": "P1", "which": "the defect's own P", "neighbours_in_r²SCAN": "4 Ga at 2.22 to 2.29 Å", "Bader_charge_in_r²SCAN_e": -1.04, "against": "the line of P_Ga(+2) in the same crystal", "shift_eV": {"r²SCAN": -6.38, "HSE06": -6.52, "PBEsol": -5.95}, "agreement_between_methods": "The three methods agree on the sign. They span 0.57 eV, or 9% of their mean size.", "parts_in_r²SCAN_eV": {"initial_state": -5.8, "screening": -0.58}, "alignment_and_images_included_in_r²SCAN_eV": -0.95, "reference_sites_in_r²SCAN": [{"neighbours": "4 N at 1.69 to 1.70 Å", "Bader_charge_e": 3.33}]}, {"line": "Ga 2p", "atom": "Ga2", "which": "the Ga whose bonds the defect changes most, or one of several such, which is on or near a site of its own, 1.7 Å from the nearest part of the defect", "neighbours_in_r²SCAN": "2 N at 1.99 Å, 1 P at 2.29 Å and 1 Ga at 2.49 Å", "Bader_charge_in_r²SCAN_e": 0.91, "against": "the line of Ga in the perfect crystal", "shift_eV": {"r²SCAN": -0.92, "HSE06": -0.95, "PBEsol": -0.89}, "agreement_between_methods": "The three methods agree on the sign. They span 0.06 eV, or 7% of their mean size.", "parts_in_r²SCAN_eV": {"initial_state": -0.36, "screening": -0.56}, "alignment_and_images_included_in_r²SCAN_eV": -0.29, "reference_sites_in_r²SCAN": [{"neighbours": "4 N at 1.95 Å", "Bader_charge_e": 1.61}]}, {"line": "N 1s", "atom": "N19", "which": "of the N at and around the defect, the one with the largest initial-state shift, which is on or near a site of its own, 3.4 Å from the nearest part of the defect", "neighbours_in_r²SCAN": "4 Ga at 1.89 to 1.99 Å", "Bader_charge_in_r²SCAN_e": -1.62, "against": "the line of N in the perfect crystal", "shift_eV": {"r²SCAN": -0.86, "HSE06": -0.88, "PBEsol": -0.81}, "agreement_between_methods": "The three methods agree on the sign. They span 0.07 eV, or 8% of their mean size.", "parts_in_r²SCAN_eV": {"initial_state": -0.72, "screening": -0.14}, "alignment_and_images_included_in_r²SCAN_eV": -0.26, "reference_sites_in_r²SCAN": [{"neighbours": "4 Ga at 1.95 Å", "Bader_charge_e": -1.61}]}], "structure_in_r²SCAN": {"shape": "One P lies on a 4-fold site of N, with 4 Ga at 2.22 to 2.29 Å. A 4-fold site of N is empty, 2.94 Å from the P. Of the host's other atoms, these have drawn together: Ga–Ga from 3.18 to 2.49 Å and Ga–Ga from 3.18 to 2.64 Å.", "largest_force_eV_per_Å": 0.02, "triplet_above_the_closed_shell_at_this_structure_and_k_point_eV": 1.48, "nearest_and_most_shifted_atoms": {"columns": "atom, x, y and z (Å from the defect's middle), Bader charge (e), and initial-state shift (eV; Ga 2p, N 1s and P 2p) from its own site in the perfect crystal, or for one of the defect's own atoms from its reference", "rows": ["P1 0.001 0.874 1.183 -1.04 -5.80", "Ga2 0.001 0.846 -1.107 +0.91 -0.36", "Ga3 -1.319 -1.880 -0.466 +1.09 -0.40", "Ga4 1.321 -1.886 -0.463 +1.08 -0.41", "Ga5 0.000 -0.676 -3.076 +1.10 -0.35", "Ga6 0.004 -1.115 2.160 +1.43 -0.31", "Ga7 1.740 1.952 2.074 +1.43 -0.18", "Ga8 -1.735 1.953 2.080 +1.42 -0.17", "N9 3.028 -0.910 -1.137 -1.59 -0.20", "N10 -3.030 -0.910 -1.140 -1.59 -0.20", "N11 -1.535 -1.744 -3.753 -1.60 -0.28", "N12 1.535 -1.753 -3.750 -1.60 -0.26", "N13 1.646 1.949 -1.300 -1.61 -0.60", "N14 -1.644 1.946 -1.302 -1.61 -0.60", "N15 -1.643 -1.886 1.492 -1.61 -0.59", "N16 1.647 -1.894 1.494 -1.61 -0.59", "N17 -1.598 -3.702 -1.189 -1.61 -0.53", "N18 1.608 -3.707 -1.181 -1.61 -0.53", "N19 -0.002 1.122 -3.936 -1.62 -0.72", "Ga20 -0.014 1.011 -5.826 +1.61 -0.41"]}, "references": {"P_Ga(+2)": "One P lies on a 4-fold site of Ga, with 4 N at 1.69 to 1.70 Å."}, "primitive_cell_Å": ["3.1839 0.0000 0.0000", "-1.5920 2.7574 0.0000", "0.0000 0.0000 5.1846"], "supercell_matrix": [[3, -1, 1], [-2, -3, 2], [1, -2, -2]], "nearest_image_Å": 12.6}, "run_times": ["r²SCAN relaxation in VASP, with core levels and a triplet's single point, 2 runs (155 to 156 atoms): 953 to 1,593 s each on 16 vCPUs (AMD EPYC).", "r²SCAN relaxation of the perfect cell in VASP, with core levels (156 atoms): 701 s on 16 vCPUs (AMD EPYC).", "r²SCAN single point in VASP, and its Bader charges in critic2, 3 runs (155 to 156 atoms): 605 to 642 s each on 16 vCPUs (AMD EPYC).", "r²SCAN single points without a core hole and with each, in VASP, from a semilocal warm-up, 4 runs (155 to 156 atoms): 570 to 1,420 s each on 16 vCPUs (AMD EPYC, Intel Xeon).", "HSE06 single point without a core hole, in VASP, from a semilocal warm-up, 3 runs (155 to 156 atoms): 2,137 to 3,015 s each on 16 vCPUs (AMD EPYC, Intel Xeon).", "HSE06 single point with a core hole, in VASP, from a semilocal warm-up, 6 runs (155 to 156 atoms): 1,786 to 3,853 s each on 16 vCPUs (AMD EPYC, Intel Xeon).", "PBEsol single points without a core hole and with each, in VASP, from a semilocal warm-up, 4 runs (155 to 156 atoms): 486 to 920 s each on 16 vCPUs (AMD EPYC, Intel Xeon).", "PBEsol single point without a core hole, in VASP, from a semilocal warm-up (156 atoms): 181 s on 16 vCPUs (Intel Xeon)."]}